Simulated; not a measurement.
{"formula": "Li2PbGeSe2S2", "space_group": "C2", "property": "refractive index and optical absorption", "method": {"name": "r²SCAN by independent particles, moved to HSE06's gap, without excitons, local fields, phonons or spin–orbit coupling", "program": "dft", "known_error": "In our tests on 54 crystals with direct gaps over 1.2 eV, it missed the refractive index measured below the gap by 3% on average, while Abbe numbers were about a quarter too high, and absorption near the edge was often only half the measured."}, "notes": ["If p, d or f levels of Pb form a band edge, spin–orbit coupling mixes them, which can brighten a weak or forbidden transition, though not one that parity forbids, and can shrink the spread between polarisations.", "The onsets share the error of HSE06's gap. In our tests on 56 compounds of Tl, Pb or Bi, HSE06 without spin–orbit coupling missed the measured gap by 0.5 eV on average, and was usually too wide.", "Coordinates of k are in the reciprocal axes of the conventional cell.", "The remaining notes are on the crystal's structure and ground state.", "The gap in r²SCAN is typically 20 to 30% too narrow, by our tests.", "With spin–orbit coupling a gap in r²SCAN is usually too narrow, so it needn't be nearer the real one than the gap without."], "caution": "Some of these results are doubtful; see the notes after them.", "values": {"refractive_index_at_long_wavelengths": 2.63, "electronic_permittivity": 6.9, "refractive_index_at_589_nm": 2.9, "refractive_index_at_589_nm_by_polarisation": {"nearly perpendicular to the ab plane": 2.82, "along b": 2.88, "at 9° from a": 2.99}, "birefringence_at_long_wavelengths": 0.087, "birefringence_at_589_nm": 0.164, "abbe_number": null, "onset_of_direct_absorption_at_1_per_μm_eV": 2.83, "onset_above_band_gap_eV": 0.27, "onset_of_direct_absorption_at_10_per_μm_eV": 3.03, "direct_absorption_at_589_nm_per_μm": 0, "efficiency_of_an_ideal_solar_cell_0.5_μm_thick_by_direct_absorption_percent": 6.5}, "structure": {"cell": {"a": 10.445, "b": 6.706, "c": 6.662, "beta": 128.58}, "sites": [["Li", "4c", 0.2513, 0, 0.2687], ["Pb", "2a", 0, 0.4678, 0], ["Ge", "2b", 0, 0.0199, 0.5], ["Se", "4c", 0.166, 0.8117, 0.8612], ["S", "4c", 0.1523, 0.2091, 0.4482]], "relaxed_in": "r²SCAN", "starting_structure": "a calculated one from the Open Quantum Materials Database"}, "ground_state": {"method": "r²SCAN", "program": "dft", "energy_above_hull_meV_per_atom": 13, "magnetic_order": "none"}, "notes_on_the_results": {"notes": ["Every transition is moved up by 0.42 eV, which makes the least direct gap 2.72 eV, as in HSE06. The band gap in HSE06 is 2.55 eV, and without phonons nothing is absorbed between the two.", "The transition across r²SCAN's least direct gap, at a point near k = (0.56, 0, −0.72), is weak: its Kane energy 2|p|²/m is 0.55 eV, as a mean over polarisations. The first transition at that point whose mean Kane energy is 1 eV or more lies 0.55 eV higher.", "Some polarisation reaches 1 per μm at 2.76 eV, and at 2.89 eV all of them do, a spread of 0.13 eV. The first polarisation lies along b and the last at 51° from a, 90° apart.", "Up to 10 eV, the mean ε₂, smoothed by 0.1 eV, has peaks of 10 at 3.8 eV, 10 at 4.5 eV and 7.9 at 7.1 eV.", "The mean index rises by 0.2893 from 656 to 486 nm, for an Abbe number of 6.6, which doesn't count, since the crystal absorbs at or near those wavelengths.", "Sunlight (AM1.5G) offers 5.6 mA/cm² above the band gap of 2.55 eV, of which a film 500 nm thick on a mirror, with no reflection at its front, absorbs 3.1 by direct transitions. With only the radiative loss of a perfect absorber with that gap, a film's efficiency would be 6.5%.", "Spin–orbit coupling, which is left out, narrows the least direct gap by 0.70 eV, and may move the onsets by as much. The absorption at 589 nm could then be much stronger. A solar cell's efficiency could be far from this one."]}, "run_times": {"this_property": ["HSE06 single point with band energies (8 atoms, 60 k-points, bands at 7 k-points): 23 s on 16 vCPUs (Intel Xeon).", "r²SCAN single point with independent-particle optics (8 atoms, 105 k-points, 74 bands, k·p interpolation between the k-points): 46 s on 4 vCPUs (Intel Xeon).", "r²SCAN single point with independent-particle optics (8 atoms, 105 k-points, 1 k-point for the optics, 15 empty bands): 23 s on 4 vCPUs (Intel Xeon).", "Together these used 11 vCPU-minutes."]}}